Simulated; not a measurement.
{"formula": "CsRbLi4As2", "space_group": "Pmm2", "property": "effective masses", "method": {"name": "r²SCAN+rVV10 without spin–orbit coupling or phonons, as the bare bands' conductivity masses, averaged over each edge's carriers at 300 K", "program": "The DFT code and BoltzTraP2 26.3.1", "known_error": "In our tests against HSE06 with spin–orbit coupling, r²SCAN's mean masses were 8% off for the electrons of 12 semiconductors and 13% off for the holes of nine, which were mostly too light."}, "notes": ["A carrier's mass is the harmonic mean over directions.", "The distance to the next band is the least at one k-point, among the states within 0.1 eV of the edge."], "caution": "The crystal's structure or ground state is in some doubt; see the notes after the results.", "structure": {"cell": {"a": 4.464, "b": 6.956, "c": 6.593}, "sites": [["Cs", "1a", 0, 0, 0], ["Rb", "1d", 0.5, 0.5, 0.1903], ["Li", "2g", 0, 0.1879, 0.5124], ["Li", "2h", 0.5, 0.3129, 0.6763], ["As", "1b", 0, 0.5, 0.7305], ["As", "1c", 0.5, 0, 0.462]], "relaxed_in": "r²SCAN+rVV10", "starting_structure": "a calculated one from the Open Quantum Materials Database"}, "values": {"electron_mass_mₑ": 0.28, "electron_masses_by_direction_mₑ": {"along b": 0.23, "along c": 0.25, "along a": 0.39}, "electron_density_of_states_mass_mₑ": 0.27, "effective_density_of_conduction_states_at_300_K_per_cm3": 3.6e+18, "conduction_bottom_at": "Γ", "distance_to_the_next_conduction_band_eV": 0.85, "hole_mass_mₑ": 0.59, "hole_masses_by_direction_mₑ": {"along a": 0.26, "along b": 0.86, "along c": 42}, "hole_density_of_states_mass_mₑ": 1.5, "effective_density_of_valence_states_at_300_K_per_cm3": 4.5e+19, "valence_top_at": "Γ", "distance_to_the_next_valence_band_eV": 0.22}, "ground_state": {"method": "r²SCAN+rVV10", "program": "dft", "energy_above_hull_meV_per_atom": 4, "magnetic_order": "none"}, "notes_on_the_results": {"notes": ["The remaining notes are on the crystal's structure and ground state.", "At its size, the gap in r²SCAN+rVV10 is typically 20 to 40% too narrow, by our tests, and can be under half the real one."]}, "run_times": {"this_property": ["r²SCAN+rVV10 single point with band energies (8 atoms, 48 k-points, bands at 60 k-points): 11 s on 4 vCPUs (AMD EPYC).", "r²SCAN+rVV10 single point with band energies, 5 runs (8 atoms, 48 k-points): from 6 s (bands at 189 k-points) to 18 s (bands at 320 k-points) on 16 vCPUs (Intel Xeon), summing to 61 s.", "BoltzTraP2, band interpolation and Boltzmann transport (8 atoms, 3 bands, 602 irreducible k-points): 23 s on 4 vCPUs (AMD EPYC).", "Together these used 19 vCPU-minutes."]}}